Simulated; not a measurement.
{"formula": "La4As2Cl3", "space_group": "P-3m1", "property": "electric field gradients and quadrupole couplings", "method": {"name": "r²SCAN+rVV10", "program": "dft", "known_error": "In our tests on 74 crystals, 83 quadrupole couplings of various elements lay typically 10% from the measured ones, and within 25% four times in five, though small ones can be far off."}, "notes": ["The gradients are for atoms at rest. Vzz is the tensor's principal value of largest size. A coupling is the size of eQVzz/h, for the isotope's tabulated quadrupole moment Q (Stone, IAEA, INDC(NDS)-0833, 2021). A site's number counts its element's sites in the structure's order."], "caution": "Some of these results are doubtful; see the notes after them.", "structure": {"cell": {"a": 4.291, "c": 16.136}, "sites": [["La", "2c", 0, 0, 0.3156], ["La", "2d", "1/3", "2/3", 0.108], ["As", "2d", "1/3", "2/3", 0.7878], ["Cl", "1a", 0, 0, 0], ["Cl", "2d", "1/3", "2/3", 0.416]], "relaxed_in": "r²SCAN+rVV10", "starting_structure": "a calculated one from the Alexandria database"}, "values": {"sites": {"La1": {"Vzz_1e21_V_per_m2": 2.93, "asymmetry": 0.0, "isotope": "139La", "quadrupole_coupling_size_MHz": 14.6, "highest_NQR_line_MHz": 3.13}, "La2": {"Vzz_1e21_V_per_m2": 2.76, "asymmetry": 0.0, "isotope": "139La", "quadrupole_coupling_size_MHz": 13.8, "highest_NQR_line_MHz": 2.95}, "As": {"Vzz_1e21_V_per_m2": 1.54, "asymmetry": 0.0, "isotope": "75As", "quadrupole_coupling_size_MHz": 11.6, "highest_NQR_line_MHz": 5.8}, "Cl1": {"Vzz_1e21_V_per_m2": -1.1, "asymmetry": 0.0, "Vzz_axis": "along c", "isotope": "35Cl", "quadrupole_coupling_size_MHz": 2.17, "highest_NQR_line_MHz": 1.08}, "Cl2": {"Vzz_1e21_V_per_m2": -1.6, "asymmetry": 0.0, "Vzz_axis": "along c", "isotope": "35Cl", "quadrupole_coupling_size_MHz": 3.16, "highest_NQR_line_MHz": 1.58}}}, "ground_state": {"method": "r²SCAN+rVV10", "program": "dft", "energy_above_hull_meV_per_atom": 4, "magnetic_order": "none"}, "notes_on_the_results": {"notes": ["By Löwdin's projections, Cl1's p orbital along the axis of Vzz holds 1.77 electrons, and the two across it 1.77 each on average; Cl2's p orbital along the axis of Vzz holds 1.83 electrons, and the two across it 1.80 each on average. These counts move charge from anions to cations, so they compare only between sites with like neighbours, and to about 0.03 electron. In our tests an imbalance of under 0.2 electron followed the gradient poorly.", "At La1, La2 and As, a coarser mesh of k-points may change the gradient by up to a quarter, or by 0.04 × 10²¹ V/m² where it is small."]}, "run_times": {"this_property": ["r²SCAN+rVV10 single point with electric field gradients, 2 runs (9 atoms): 12 s (900 k-points) and 28 s (1,815 k-points) on 16 vCPUs (Intel Xeon).", "r²SCAN+rVV10 single point (9 atoms, 441 k-points): 10 s on 16 vCPUs (Intel Xeon).", "Together these used 13 vCPU-minutes."]}}